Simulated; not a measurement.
{"formula": "Hf5Sn3", "space_group": "P6_3/mcm", "property": "relaxed structure and ground state", "method": {"name": "LDA", "program": "dft", "in_general": "The crystal is relaxed with density functional theory in a plane-wave PAW code, using LDA, the local density approximation, with spin. DFT starts from a learned potential's guess (PET-MAD or PET-OMat) where that lies near the starting structure, and from the starting structure too where the guess goes far. A few collinear magnetic orders are tried wherever a moment survives, and the relaxation keeps the starting symmetry unless such an order lowers it. All this is at 0 K, for perfectly ordered crystals, without zero-point energy, spin–orbit coupling, a Hubbard U or long-range dispersion forces.", "caveats": ["Its PAW files were made for PBE, and in tests two programs' LDA formation energies typically differed by 0.01 eV per atom, and by 0.02 in oxides."]}, "structure": {"cell": {"a": 8.272, "c": 5.599}, "sites": [["Hf", "4d", "1/3", "2/3", 0], ["Hf", "6g", 0.2444, 0, 0.25], ["Sn", "6g", 0.6071, 0, 0.25]], "relaxed_in": "LDA", "starting_structure": "a measured one from the Crystallography Open Database", "before_relaxation": {"space_group": "P6_3/mcm", "cell": {"a": 8.376, "c": 5.737}, "sites": [["Hf", "4d", "1/3", "2/3", 0], ["Hf", "6g", 0.24, 0, 0.25], ["Sn", "6g", 0.615, 0, 0.25]]}}, "values": {"volume_Å3_per_atom": 20.74, "density_g_per_cm3": 12.5, "formation_energy_eV_per_atom": -0.457, "band_gap_eV": 0.0, "magnetic_order": "none"}, "measured": ["Measured at an unlisted temperature: a = 8.376 Å and c = 5.737 Å (Monatshefte für Chemie 91, 1174, 1960; COD 1523285). The relaxed volume is 4.8% smaller. In the measured cell, the relaxed fractional coordinates put every atom within 0.07 Å of its measured place."], "notes_on_the_results": {"notes": ["Relaxed Hf₅Sn₃: space group P6_3/mcm, 16 atoms in the primitive cell, 20.74 Å³ per atom, 12.50 g/cm³", "Neighbours: Hf1 has 8 Hf (2 at 2.80 and 6 at 3.48 Å) and 6 Sn at 2.91 Å. Hf2 has 5 Sn (2 at 2.84, 1 at 3.00 and 2 at 3.06 Å) and 10 Hf (4 at 3.45, 4 at 3.48 and 2 at 3.50 Å). Sn has 9 Hf at 2.84 to 3.06 Å and 2 Sn at 3.31 Å.", "Formation energy: −0.457 eV per atom, from hcp Hf (space group P6_3/mmc) and white Sn (space group I4_1/amd; LDA puts this form 18 meV per atom lower than grey Sn).", "Magnetism: no moments. No lower state came from starting with parallel spins.", "Band gap (LDA): none, so it is a metal. The density of states at the Fermi level, averaged over about 0.1 eV, is 0.47 per eV per atom."]}, "run_times": {"this_calculation": ["LDA single point, 5 runs (16 atoms): from 8 s (175 k-points, light settings) to 32 s (175 k-points, spin-polarised, light settings) on 4 vCPUs, summing to 93 s.", "LDA relaxation (16 atoms, 175 k-points, 5 steps): 8 s on 16 vCPUs (AMD EPYC).", "LDA single point with band energies (16 atoms, 175 k-points, bands at 78 k-points): 13 s on 16 vCPUs (AMD EPYC).", "Together these used 12 vCPU-minutes."]}}